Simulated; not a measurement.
{"material": "amorphous Hf₄₄Zr₃₂Al₁₆Ta₈ oxide", "nominal_atomic_percent": {"Al": 5.41, "Hf": 14.86, "O": 66.22, "Ta": 2.7, "Zr": 10.81}, "how_its_cells_were_made": "The learned potential PET-MAD-S 1.6 cooled 6 melts of about 100 atoms (starting temperature 4100 to 4400 K) at 90 to 280 K/ps, with its pressure corrected to DFT's, to 45% of their starting temperature, and then to 300 K in a few ps. VASP, in r²SCAN+rVV10 without spin, then relaxed each glass's atoms and volume at 0 K. Springs kept the hot anions from pairing. So fast a quench leaves more disorder than a real glass has, and the composition may really crystallise or unmix.", "cells": 6, "density": {"method": "The volume that VASP's r²SCAN+rVV10 gave after the learned potential's quench.", "known_error": "It was 4% from the measured density (root mean square) in 45 oxide glasses and dense films.", "g_per_cm3": 7.29}, "thermal_conductivity": {"method": "Calculated by the harmonic theory of Allen and Feldman, in r²SCAN+rVV10 without spin, by our plane-wave PAW DFT code. That relaxed each cell's atoms again at its volume, to 0.003 eV/Å, and found its force constants by perturbation theory, at 500 eV and Γ. They were interpolated to 4×4×4 wavevectors, with the long-ranged forces of the Born charges. A mode's diffusivity sums its couplings to the others by the heat flux, and we gave that sum's delta function a Gaussian's standard deviation of 1.2 meV, which is four spacings of the lower half of the modes. The modes have Bose–Einstein statistics, and the structure is frozen at every temperature. Anharmonicity, the long free paths of sound waves, any electrons' heat and a film's interfaces are left out.", "known_error": "It usually reads low, and it failed its check on films. For about 55 bulk oxide glasses at room temperature, it gave a median 0.8 of the measured value, and 0.65 to 1.1 for eight in ten. About a quarter of those were measured as diffusivities, which we multiplied by our own heat capacities. For 19 oxide and nitride films the median was 0.8 too, but that range was 0.5 to 1.6, and it predicted the changes between one laboratory's films no better than assuming none. In–Zn and In–Ga–Zn oxides read 0.45 to 0.75, and no oxide of Hf or Zr could be checked. Other temperatures are nearly unchecked, and the cold values can be much lower still, as Si₃N₄'s was at 100 K.", "numerical_tests": "In tests on three to fourteen oxide cells each, other k-points, a higher cutoff or HSE06 moved the value at 300 K by under 2%. Twice the atoms moved Al₂O₃'s by 2%, and SiO₂'s by −1 ± 8%. VASP's force constants, with our own sum, agreed within 3% in two cells.", "cautions": ["Some of these results are doubtful; see the notes after them."], "at_300_k_w_per_m_k": 0.875, "its_standard_error_over_the_cells": 0.009, "by_cell_at_300_k_w_per_m_k": {"1": 0.895, "2": 0.859, "3": 0.864, "4": 0.846, "5": 0.907, "6": 0.879}, "thermal_diffusivity_at_300_k_mm2_per_s": 0.348, "by_temperature_w_per_m_k": {"100 K": 0.402, "150 K": 0.576, "200 K": 0.708, "250 K": 0.805, "300 K": 0.875, "400 K": 0.963, "500 K": 1.01, "600 K": 1.04}, "notes_on_the_results": {"cautions": ["In cells 2 and 5, some interpolated modes away from Γ are imaginary, and are left out."]}}, "minimum_thermal_conductivity": {"method": "Cahill and Pohl's formula, for comparison, with the speeds of sound from Voigt's averages of VASP's r²SCAN+rVV10 elastic constants. For those a learned potential proposed how the ions follow a strain.", "known_error": "For about 75 oxides and nitrides, the value at 300 K was a median 1.0 times the measured one, and 0.7 to 1.6 for eight in ten. Such cells' Young's moduli average about a fifth under the measured ones, so the speeds are probably a tenth low.", "longitudinal_and_transverse_speeds_km_per_s": [5.33, 2.79], "at_300_k_w_per_m_k": 1.0, "at_high_temperature_w_per_m_k": 1.1}, "thermodynamics": {"method": "Our harmonic sums over the same r²SCAN+rVV10 modes of our DFT code, at constant volume.", "known_error": "They weren't checked against measurements. They leave out anharmonicity, expansion, the glass transition and the configurational entropy.", "heat_capacity_j_per_g_k": {"100 K": 0.134, "150 K": 0.207, "200 K": 0.267, "250 K": 0.312, "300 K": 0.345, "400 K": 0.388, "500 K": 0.412, "600 K": 0.427}, "vibrational_entropy_at_300_k_j_per_k_and_mole_of_atoms": 18.6, "zero_point_energy_mev_per_atom": 71.5}, "vibrations": {"method": "Our sums over the same harmonic r²SCAN+rVV10 modes and Allen–Feldman diffusivities of our DFT code, with the cells pooled. A participation ratio is 1 where all atoms share a mode's energy equally.", "known_error": "They weren't checked against measurements. In four cells of various glasses, VASP's wavenumbers agreed within about 5 cm⁻¹ (root mean square). So small a cell describes the lowest band poorly, and overstates a localised mode's participation ratio.", "columns": ["per cent of the modes", "their mean diffusivity in mm²/s", "per cent of the conductivity at 300 K", "their mean participation ratio at Γ", "per cent of the infrared intensity at Γ, by the Born charges of every cell"], "by_wavenumber_per_cm": {"0 to 50": [1.4, 0.934, 5.0, 0.14, 0.1], "50 to 100": [6.4, 0.515, 12.7, 0.21, 0.7], "100 to 150": [8.8, 0.399, 13.2, 0.24, 1.3], "150 to 200": [8.0, 0.356, 10.4, 0.33, 3.2], "200 to 250": [8.0, 0.328, 9.3, 0.4, 6.5], "250 to 300": [8.2, 0.316, 8.7, 0.4, 10.1], "300 to 350": [7.2, 0.312, 7.2, 0.39, 12.1], "350 to 400": [7.1, 0.314, 6.7, 0.39, 13.1], "400 to 450": [7.1, 0.319, 6.2, 0.36, 11.5], "450 to 500": [7.2, 0.311, 5.8, 0.35, 10.8], "500 to 550": [6.7, 0.292, 4.6, 0.34, 8.9], "550 to 600": [5.8, 0.265, 3.3, 0.31, 6.9], "600 to 650": [4.2, 0.271, 2.2, 0.29, 4.4], "650 to 700": [3.7, 0.296, 1.9, 0.28, 3.2], "700 to 750": [3.8, 0.267, 1.6, 0.26, 2.2], "750 to 800": [3.1, 0.196, 0.8, 0.17, 1.9], "800 to 850": [2.0, 0.135, 0.3, 0.1, 1.2], "850 to 900": [1.0, 0.092, 0.1, 0.05, 1.3], "900 to 950": [0.4, 0.109, 0.0, 0.03, 0.5]}}, "dielectric_response": {"method": "Perturbation theory in r²SCAN+rVV10 by our DFT code, on a shifted 2×2×2 mesh, with the ions' part from the harmonic modes at Γ. One soft mode can dominate that part in a cell, so these are medians over every cell.", "known_error": "These weren't themselves checked against measurements. In 356 oxide cells both constants were a median 2% above those of a method in VASP, whose static constant erred by about 25% against measured oxides. That one was 1.6 to 1.8 times too high for five of nine films with much La or Zr, and only 0.4 to 0.6 of the four highest measured constants, those of Nb₂O₅, SrTa₂O₆, LaLuO₃ and a bismuth borate.", "electronic_dielectric_constant": 4.29, "static_dielectric_constant": 19.8, "mean_born_charges_e": {"Al": 3.09, "Hf": 4.96, "O": -2.43, "Ta": 5.93, "Zr": 5.05}}, "notes_on_the_results": {"remarks": ["1 of the 6 melts showed Bragg peaks at first, and ended amorphous only when cooled again, faster."]}, "run_times": ["r²SCAN+rVV10 relaxation, perturbation theory with a field and Allen–Feldman sums in our DFT code, 6 runs (98 to 101 atoms): 448 to 720 s each on 16 vCPUs (AMD EPYC)."]}